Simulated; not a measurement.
{"formula": "PbCO3", "space_group": "Pnma", "property": "point defect", "of": {"defect": "Sr on Pb's site"}, "method": {"name": "HSE06 supercell at one k-point, with the atoms held where r²SCAN left them after a search in PBEsol, and corrected for its size", "program": "VASP 6.6.1, with our DFT code for the band gap and the permittivities, and pydefect 0.10.1 for the correction"}, "notes": ["Charges from +2 to −2 were calculated, in a supercell of 80 atoms whose images lie 10.5 Å apart. There, at one mean-value k-point, away from Γ, VASP relaxed 15 defect structures with PBEsol, and then, with r²SCAN, the best at each charge that the defect held. A relaxation stops, often at its first step in the second functional, once it is predicted to gain under 4 meV more in the first or 8 meV in the second, and that gain is counted. One that runs out of steps may have up to 50 meV left. The size correction (after Kumagai and Oba) uses a static permittivity of 20 to 34 by axis.", "An electron that might trap itself beside it wasn't sought.", "The remaining notes are on the crystal's structure and ground state.", "The gap in r²SCAN is typically 20 to 30% too narrow, by our tests.", "With spin–orbit coupling a gap in r²SCAN is usually too narrow, so it needn't be nearer the real one than the gap without."], "caution": "Some of these results are doubtful; see the notes after them.", "structure": {"cell": {"a": 6.094, "b": 5.189, "c": 8.529}, "sites": [["Pb", "4c", 0.2459, 0.25, 0.0831], ["C", "4c", 0.0886, 0.25, 0.7397], ["O", "4c", 0.097, 0.25, 0.5888], ["O", "8d", 0.0906, 0.0351, 0.8155]], "relaxed_in": "r²SCAN", "starting_structure": "a calculated one from the Materials Project"}, "values": {"stable_charges": null, "transition_levels": null}, "ground_state": {"method": "r²SCAN", "program": "our DFT code", "energy_above_hull_meV_per_atom": 0, "magnetic_order": "none"}, "notes_on_the_results": {"notes": ["VASP then ran HSE06 on two of the defect's structures and on the perfect cell, with the atoms held. Those are the states that were stable in r²SCAN or might become so, and the hybrid hasn't tested any other charge. The valence-band top is the perfect cell's highest level, moved by r²SCAN's step from its k-point to the true top, and the gap of 4.6 eV is HSE06's by our DFT code. These values leave out spin–orbit coupling, which narrows the ground state's gap by 0.27 eV.", "Its levels in HSE06 aren't settled, since the study in r²SCAN, with self-interaction taken out, traps a hole on it, and the hybrid binds it less than that study does, and by under 0.6 eV if at all, on a structure from that study.", "Counting from the valence-band top, the study from r²SCAN's energies, in the same gap, has (+1/0) at 0.90 eV. That study's energy at a charge of +1 isn't plain r²SCAN's, whose self-interaction tends to spread a carrier. The trapped hole's energy is taken from its orbital, as calculated in the same structure without that carrier. Not all of that study's levels are settled.", "These further numbers aren't settled. By HSE06's own states, at +1 and 0, (+1/0) lies 0.03 eV above the valence-band top.", "The remaining notes are on the crystal's structure and ground state.", "The crystal's relaxation began in space group P2_1/c with 20 atoms in the primitive cell, and ended within 0.03 Å of the higher symmetry of space group Pnma."], "on_the_method": {"known_error": "This sort of defect wasn't checked systematically, but donors' levels deeper than 0.1 eV were 0.3 eV from measured ones on average, and anion vacancies' 0.5 eV."}}, "run_times": {"this_property": ["Our DFT code, r²SCAN single point, 2 runs (20 atoms): 13 s (36 k-points) and 24 s (144 k-points) on 4 vCPUs (AMD EPYC).", "Our DFT code, HSE06 single point with band energies (20 atoms, 24 k-points, bands at 1 k-point): 44 s on 16 vCPUs (AMD EPYC).", "Our DFT code, r²SCAN single point with band energies (20 atoms, 90 k-points, bands at 4 k-points): 19 s on 4 vCPUs (AMD EPYC).", "Our DFT code, r²SCAN DFPT Γ-point phonons, permittivity and Born charges with their ground state (20 atoms, 36 k-points, further k-points of its own for the field's response): 36 s on 16 vCPUs (AMD EPYC).", "pydefect, finite-size charge corrections, 19 runs: 1 to 4 s each on 4 vCPUs (AMD EPYC), summing to 46 s.", "Its runs, timed or not, include those on the perfect crystal, and the semilocal search for the defect's structures."]}}